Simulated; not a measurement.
{"material": "amorphous Si₅₆Al₃₀P₁₄ oxide", "family": "silicate glasses and oxynitrides", "design": {"base": "Si", "second": "P", "second_percent": 14, "third": "Al", "third_percent": 30, "fourth": null, "fourth_percent": 0, "nitrogen": 0}, "nominal_atomic_percent": {"Al": 10.27, "O": 65.75, "P": 4.79, "Si": 19.18}, "method": "One cell of this glass, which learned potentials quenched from the melt and DFT then relaxed. One cell's values scatter about the glass's. Springs kept the hot anions from pairing. So fast a quench leaves more disorder than a real glass has, and the composition may really crystallise or unmix. VASP then calculated the cells in r²SCAN+rVV10 at one k-point, without spin. A learned potential proposes how the ions follow a strain or a field, and directions in which it slides are pinned. That can leave one cell's modulus a fifth too high. The moduli are Voigt's averages, an upper bound. Neighbours are counted within 1.32 times the cation's usual distance to its three nearest anions, and their means are over the cations. The mean bond length averages each kind of bond's median. The formation energy is from the elements' crystals and molecules, with no correction. The electrons' responses are plain r²SCAN's. The spectrum is of independent electrons on a finer mesh, with the empty bands raised by HSE06's shift. Tauc's line is fitted where α is 30,000 to 200,000 per cm, and no gap is given where it ends well below the cells' lowest transitions. The index is at 633 nm, from ε∞ in a finite field, with that spectrum's dispersion.", "check_against_measurements": {"summary": "Against measurements on dense films and bulk glasses of oxides and oxynitrides, this method's mean error, and its root-mean-square error in a change, were: density 1% low and 5% (45 cases); Young's modulus 18% low and 21% (29 cases); index 1% high and 3% (34 cases); dielectric constant κ 3% low and 37% (76 cases); Tauc gap 13% low and 23% (31 cases, and 1 with no value). Over amorphous materials of all sorts, they were 1% high and 2% for 50 bond lengths, and 1% high and 13% for 53 coordination numbers. No formation energy or thermal conductivity was compared.", "properties": {"density": {"bar": "met", "least_change_taken_as_resolved": "12%"}, "Young's modulus": {"bar": "missed, with an error in a change of 21% (23% among films), against a bar of 11% and 64% for predicting no change", "least_change_taken_as_resolved": "26%"}, "refractive index": {"bar": "missed, with an error in a change of 4.1% among films, against a bar of 3.5% and 19% for predicting no change", "least_change_taken_as_resolved": "7%"}, "dielectric constant κ": {"bar": "missed, with an error in a change of 37% (45% among films), against a bar of 15% and 90% for predicting no change", "least_change_taken_as_resolved": "57%"}, "Tauc gap": {"bar": "missed, with an error in a change of 23%, against a bar of 9% and 39% for predicting no change", "least_change_taken_as_resolved": "26%"}, "mean bond length": {"bar": "missed, with an error in a change of 2.7% among films, against a bar of 2% and 22% for predicting no change", "least_change_taken_as_resolved": "4%"}, "mean coordination number": {"bar": "missed, with an error in a change of 13% (15% among films), against a bar of 10% and 69% for predicting no change", "least_change_taken_as_resolved": "17%"}}}, "atoms_in_the_cell": {"Al": 9, "O": 64, "P": 5, "Si": 19}, "density_g_per_cm3": 2.442, "youngs_modulus_gpa": 73.823, "mean_coordination": 4.03, "mean_bond_length_angstrom": 1.647, "formation_energy_ev_per_atom": -2.917, "static_dielectric_constant": 4.493, "refractive_index": 1.511, "tauc_gap_ev": 7.128, "bulk_modulus_gpa": 50.967, "shear_modulus_gpa": 29.327, "electronic_dielectric_constant": 2.258, "hse06_gap_between_levels_at_gamma_ev": 6.088, "failures": [], "structure_from_the_learned_potential": {"cubic_cell_side_angstrom": 10.999, "positions_angstrom": {"Al": [[3.767, 9.03, 8.05], [7.367, 2.91, 10.185], [3.179, 5.999, 0.918], [8.803, 5.192, 9.868], [1.772, 2.001, 1.443], [1.57, 3.516, 8.405], [9.507, 6.502, 1.518], [1.971, 5.064, 5.744], [4.897, 7.339, 3.042]], "O": [[3.788, 7.071, 4.452], [3.245, 4.134, 8.552], [4.391, 4.843, 0.668], [8.303, 8.403, 6.018], [5.343, 2.29, 4.948], [4.141, 1.854, 7.286], [1.759, 1.839, 7.862], [8.854, 8.077, 1.415], [9.691, 10.381, 0.418], [2.351, 3.517, 5.15], [5.031, 10.017, 0.535], [0.363, 3.089, 1.2], [10.118, 5.97, 10.899], [4.965, 3.02, 2.489], [5.21, 8.869, 4.02], [3.072, 9.956, 2.366], [0.341, 6.48, 8.606], [7.539, 10.543, 4.681], [7.104, 3.903, 3.864], [9.883, 6.37, 6.373], [8.977, 3.632, 10.785], [7.039, 4.255, 9.084], [10.411, 1.572, 10.224], [0.65, 10.443, 9.544], [1.925, 6.085, 10.76], [9.434, 4.723, 8.315], [3.317, 5.744, 6.681], [2.818, 9.355, 4.867], [7.92, 10.604, 7.383], [7.952, 1.519, 9.362], [5.949, 2.725, 0.131], [8.045, 6.256, 4.54], [3.238, 2.463, 0.595], [0.525, 3.824, 9.706], [1.438, 8.055, 3.025], [2.642, 9.292, 10.864], [5.904, 0.032, 9.058], [4.031, 7.662, 1.476], [5.188, 4.097, 6.872], [5.0, 8.712, 9.241], [2.209, 8.436, 8.504], [2.353, 5.782, 2.488], [10.881, 6.262, 2.561], [6.677, 1.816, 7.132], [7.337, 9.439, 10.637], [7.649, 6.544, 9.652], [1.186, 6.168, 4.667], [2.222, 1.821, 3.119], [3.144, 10.688, 7.709], [2.535, 0.955, 5.638], [9.922, 10.54, 5.666], [5.074, 5.915, 8.493], [4.479, 8.537, 6.488], [9.36, 0.659, 3.38], [7.232, 6.195, 7.053], [7.69, 10.256, 2.147], [6.009, 6.115, 2.907], [6.979, 1.397, 3.107], [8.353, 5.361, 2.048], [0.814, 4.554, 7.04], [0.697, 10.417, 3.741], [1.069, 0.463, 0.953], [0.385, 8.138, 10.519], [0.247, 1.769, 4.86]], "P": [[1.22, 6.517, 3.186], [4.103, 8.466, 5.031], [4.162, 4.973, 7.679], [7.883, 0.196, 3.321], [2.842, 1.039, 7.15]], "Si": [[1.471, 9.08, 9.768], [8.347, 6.774, 6.022], [8.431, 9.986, 6.004], [4.614, 3.249, 0.881], [1.853, 2.108, 4.609], [5.835, 9.775, 10.106], [6.757, 5.771, 8.56], [10.602, 0.36, 4.449], [6.065, 2.722, 3.566], [1.98, 9.523, 3.457], [7.142, 0.731, 8.272], [10.97, 0.2, 10.825], [10.586, 3.063, 10.799], [0.514, 6.562, 10.206], [10.558, 5.53, 7.576], [5.393, 2.512, 6.523], [8.445, 9.475, 0.816], [7.387, 5.42, 3.308], [3.693, 9.271, 1.028]]}}, "structure_relaxed_by_dft": {"cubic_cell_side_angstrom": 10.996, "positions_angstrom": {"Al": [[3.765, 9.027, 8.049], [7.374, 2.906, 10.179], [3.184, 6.003, 0.912], [8.798, 5.186, 9.863], [1.782, 1.997, 1.444], [1.571, 3.515, 8.41], [9.506, 6.489, 1.513], [1.97, 5.058, 5.743], [4.891, 7.337, 3.047]], "O": [[3.785, 7.069, 4.46], [3.243, 4.139, 8.542], [4.392, 4.843, 0.655], [8.302, 8.399, 6.0], [5.335, 2.276, 4.942], [4.142, 1.846, 7.286], [1.771, 1.84, 7.877], [8.863, 8.07, 1.413], [9.69, 10.387, 0.421], [2.369, 3.509, 5.166], [5.024, 10.02, 0.537], [0.375, 3.088, 1.208], [10.116, 5.96, 10.893], [4.959, 3.019, 2.476], [5.196, 8.874, 4.017], [3.064, 9.957, 2.369], [0.332, 6.48, 8.602], [7.533, 10.543, 4.675], [7.092, 3.895, 3.857], [9.885, 6.366, 6.369], [8.98, 3.628, 10.781], [7.045, 4.258, 9.086], [10.42, 1.579, 10.221], [0.651, 10.436, 9.537], [1.932, 6.097, 10.752], [9.43, 4.717, 8.31], [3.309, 5.75, 6.681], [2.808, 9.345, 4.872], [7.887, 10.592, 7.374], [7.965, 1.514, 9.36], [5.949, 2.724, 0.119], [8.053, 6.24, 4.532], [3.236, 2.456, 0.579], [0.531, 3.835, 9.712], [1.431, 8.051, 3.038], [2.638, 9.279, 10.864], [5.897, 0.049, 9.069], [4.025, 7.661, 1.484], [5.173, 4.098, 6.862], [5.007, 8.713, 9.234], [2.211, 8.418, 8.502], [2.352, 5.792, 2.475], [10.88, 6.264, 2.552], [6.676, 1.833, 7.14], [7.335, 9.442, 10.642], [7.653, 6.546, 9.648], [1.188, 6.142, 4.651], [2.225, 1.812, 3.121], [3.14, 10.682, 7.716], [2.529, 0.95, 5.651], [9.909, 10.548, 5.67], [5.072, 5.911, 8.481], [4.476, 8.544, 6.485], [9.35, 0.669, 3.387], [7.232, 6.195, 7.046], [7.701, 10.247, 2.156], [6.01, 6.12, 2.908], [6.97, 1.389, 3.097], [8.349, 5.349, 2.039], [0.819, 4.55, 7.044], [0.685, 10.417, 3.745], [1.078, 0.463, 0.95], [0.378, 8.133, 10.517], [0.248, 1.78, 4.865]], "P": [[1.219, 6.516, 3.179], [4.096, 8.468, 5.031], [4.157, 4.975, 7.669], [7.878, 0.2, 3.32], [2.844, 1.035, 7.161]], "Si": [[1.471, 9.07, 9.763], [8.348, 6.77, 6.012], [8.422, 9.983, 6.001], [4.612, 3.247, 0.868], [1.86, 2.105, 4.613], [5.833, 9.779, 10.109], [6.757, 5.774, 8.554], [10.595, 0.371, 4.455], [6.053, 2.712, 3.558], [1.971, 9.524, 3.461], [7.137, 0.737, 8.271], [10.973, 0.201, 10.82], [10.591, 3.068, 10.803], [0.513, 6.557, 10.202], [10.556, 5.522, 7.571], [5.387, 2.51, 6.516], [8.45, 9.473, 0.818], [7.384, 5.409, 3.303], [3.687, 9.271, 1.033]]}}, "run_times": ["melt and quench on the learned potential PET-MAD-S 1.6, 2 runs (102 atoms): 3,946 to 3,976 s each on 4 vCPUs (Intel Xeon).", "r²SCAN+rVV10 relaxation in VASP, 6 runs (97 to 102 atoms): 335 to 932 s each on 16 vCPUs (AMD EPYC, Intel Xeon).", "r²SCAN response to a field in VASP, 4 runs (97 to 102 atoms): 711 to 1,634 s each on 16 vCPUs (AMD EPYC, Intel Xeon).", "r²SCAN+rVV10 force constants in VASP, 4 runs (97 to 102 atoms): 444 to 642 s each on 16 vCPUs (AMD EPYC, Intel Xeon).", "r²SCAN+rVV10 elastic constants in VASP, 6 runs (97 to 102 atoms): 574 to 1,119 s each on 16 vCPUs (AMD EPYC, Intel Xeon).", "HSE06 levels in VASP, 4 runs (97 to 102 atoms): 93 to 120 s each on 16 vCPUs (AMD EPYC).", "r²SCAN optical spectrum in VASP, 4 runs (97 to 102 atoms): 362 to 633 s each on 16 vCPUs (AMD EPYC, Intel Xeon).", "melt and quench on the learned potential PET-MAD-S 1.6 (with VASP's single points, to correct its pressure), 4 runs (97 to 102 atoms): 5,242 to 6,577 s each on 4 vCPUs (AMD EPYC).", "r²SCAN response to a field in VASP (again, by damped steps, as the Born charges had missed their sum rule) (97 atoms): 1,944 s on 16 vCPUs (AMD EPYC)."]}